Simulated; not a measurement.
{"material": "amorphous C₆₉H₃₁ at 1.960 g/cm³", "family": "covalent amorphous films", "design": {"base": "C", "second": "H", "second_percent": 31, "third": null, "third_percent": 0, "fourth": null, "fourth_percent": 0, "packing": 71}, "nominal_atomic_percent": {"C": 69.0, "H": 31.0}, "method": "One cell of this glass, which learned potentials quenched from the melt and DFT then relaxed. One cell's values scatter about the glass's. Springs hindered gas molecules from forming while it was hot, and where there is Si they also hinder any O from bonding to C or H. The density is an input. So fast a quench leaves far more dangling bonds than a real film has, and the composition may really crystallise or unmix. VASP then calculated the cells in r²SCAN+rVV10 at one k-point, without spin. A cell counts as relaxed if no force is over 0.15 eV/Å. A learned potential proposes how the ions follow a strain or a field, and directions in which it slides are pinned. That can leave one cell's modulus a fifth too high. The moduli are Voigt's averages, an upper bound. Neighbours are counted within 0.4 Å of the sum of their covalent radii but not across four-membered rings, and their means are over the atoms other than hydrogen. The mean bond length averages each kind of bond's median, and leaves out bonds to hydrogen. The formation energy is from the elements' crystals and molecules, whose runs had their own cutoff and k-meshes, with no correction. The electrons' responses are plain r²SCAN's. The spectrum is of independent electrons on a finer mesh, with the empty bands raised by HSE06's shift. The index is at 633 nm, from ε∞ in a finite field, with that spectrum's dispersion. A defect's absorption can pull a cell's index below √ε∞.", "check_against_measurements": {"summary": "Against measurements on deposited films, at their measured densities, this method's mean error, and its root-mean-square error in a change, were: Young's modulus 15% high and 31% (9 cases, and 4 with no value); index 31% high and 76% (10 cases, and 7 with no value); dielectric constant κ 4% low and 23% (13 cases, and 1 with no value). Over amorphous materials of all sorts, they were 1% high and 2% for 50 bond lengths, and 1% high and 13% for 53 coordination numbers. The index did no better than predicting no change. No formation energy or thermal conductivity was compared.", "properties": {"Young's modulus": {"bar": "missed, with an error in a change of 31%, against a bar of 22% and 143% for predicting no change", "least_change_taken_as_resolved": "37%"}, "dielectric constant κ": {"bar": "missed, with an error in a change of 23%, against a bar of 15% and 40% for predicting no change", "least_change_taken_as_resolved": "27%"}, "mean bond length": {"bar": "missed, with an error in a change of 2.7% among films, against a bar of 2% and 22% for predicting no change", "least_change_taken_as_resolved": "4%"}, "mean coordination number": {"bar": "missed, with an error in a change of 13% (15% among films), against a bar of 10% and 69% for predicting no change", "least_change_taken_as_resolved": "17%"}}, "failed": {"refractive index": "an error in a change of 76%, against a bar of 3.5% and 18% for predicting no change"}}, "atoms_in_the_cell": {"C": 89, "H": 40}, "density_g_per_cm3": 1.96, "youngs_modulus_gpa": 177.183, "mean_coordination": 3.303, "mean_bond_length_angstrom": 1.464, "formation_energy_ev_per_atom": 0.292, "pressure_gpa": 3.629, "bulk_modulus_gpa": 125.454, "shear_modulus_gpa": 70.054, "hse06_gap_between_levels_at_gamma_ev": 0.443, "failures": ["It gave no response to a field. Its gap in r²SCAN is under 0.25 eV, which is too narrow for a finite field."], "structure_from_the_learned_potential": {"cubic_cell_side_angstrom": 9.795, "positions_angstrom": {"C": [[8.01, 4.748, 3.472], [2.115, 4.183, 5.063], [7.421, 2.816, 5.606], [8.688, 9.384, 1.185], [9.774, 7.049, 1.474], [7.326, 8.605, 7.996], [2.747, 4.785, 1.619], [4.323, 4.582, 6.498], [7.63, 6.531, 9.333], [7.41, 2.371, 2.234], [4.769, 6.962, 2.651], [3.576, 6.592, 3.509], [0.602, 0.126, 7.2], [7.427, 7.113, 7.961], [0.21, 8.382, 9.164], [5.299, 3.562, 3.295], [4.168, 2.822, 0.899], [9.714, 2.107, 8.284], [4.218, 1.177, 8.856], [7.942, 1.998, 0.937], [0.807, 7.199, 8.595], [5.922, 2.386, 2.665], [1.23, 9.026, 6.205], [8.88, 4.524, 8.617], [0.914, 3.521, 5.586], [3.973, 4.15, 1.405], [9.424, 8.302, 0.671], [5.444, 9.515, 2.456], [8.633, 0.88, 0.515], [5.236, 0.532, 5.673], [0.477, 1.507, 7.057], [6.937, 8.938, 4.564], [5.273, 8.135, 2.026], [6.85, 6.173, 1.809], [2.721, 5.509, 2.932], [7.734, 2.325, 4.319], [6.271, 6.347, 7.364], [3.434, 3.825, 5.706], [1.353, 3.657, 9.572], [0.08, 3.512, 8.817], [1.178, 1.238, 4.762], [5.21, 4.522, 2.121], [5.808, 7.9, 0.699], [1.517, 4.373, 0.99], [2.181, 9.124, 2.376], [9.701, 3.387, 2.647], [7.968, 4.38, 7.463], [5.037, 8.592, 9.469], [0.114, 9.586, 8.469], [7.937, 5.527, 2.198], [5.557, 5.912, 2.35], [0.894, 2.072, 5.863], [4.903, 6.5, 8.082], [2.058, 8.85, 3.843], [4.752, 0.165, 0.023], [5.064, 1.966, 1.563], [4.554, 7.913, 8.396], [1.41, 9.636, 4.829], [1.901, 4.783, 3.827], [5.141, 0.607, 1.256], [3.013, 7.838, 4.26], [6.848, 9.767, 3.208], [8.327, 3.672, 6.248], [6.999, 9.574, 7.091], [3.525, 2.335, 9.528], [5.658, 4.092, 6.668], [9.089, 5.623, 1.262], [3.844, 5.787, 7.248], [6.78, 6.933, 0.592], [4.104, 9.596, 5.498], [6.647, 4.901, 7.283], [0.851, 6.838, 7.302], [6.468, 9.597, 5.785], [0.289, 4.621, 1.792], [3.803, 2.508, 5.502], [8.266, 3.24, 3.178], [6.934, 1.479, 3.377], [3.987, 8.249, 5.145], [0.54, 4.597, 3.28], [9.377, 1.001, 9.071], [1.775, 0.654, 1.807], [8.13, 9.192, 2.55], [8.57, 5.53, 9.603], [6.063, 2.832, 6.142], [9.489, 4.127, 5.475], [9.282, 5.076, 4.263], [2.398, 2.857, 8.98], [0.514, 7.679, 6.135], [5.047, 1.949, 5.807]], "H": [[4.818, 7.584, 5.329], [0.739, 0.867, 2.028], [4.029, 6.06, 4.363], [5.785, 3.965, 4.164], [8.294, 6.823, 7.362], [1.397, 1.752, 3.847], [1.155, 6.437, 9.279], [9.237, 7.868, 6.037], [3.35, 6.483, 6.569], [9.727, 7.248, 2.543], [6.125, 6.68, 6.325], [4.717, 0.012, 3.222], [3.139, 1.914, 4.905], [7.494, 9.003, 8.98], [5.067, 1.597, 8.295], [6.005, 4.198, 1.443], [2.226, 8.774, 6.591], [3.05, 5.447, 7.92], [5.008, 5.952, 9.026], [3.875, 8.423, 7.726], [0.468, 2.515, 2.391], [0.846, 7.167, 5.236], [1.868, 0.632, 0.725], [1.179, 5.831, 7.09], [7.981, 8.674, 4.72], [2.17, 2.454, 8.009], [3.213, 8.928, 2.087], [2.401, 1.468, 2.171], [6.451, 7.979, 4.336], [8.052, 8.119, 2.701], [7.13, 4.958, 4.066], [7.985, 2.824, 0.236], [1.031, 6.844, 1.284], [4.292, 3.299, 3.585], [1.653, 8.346, 1.839], [6.864, 0.729, 7.6], [3.201, 0.369, 5.497], [8.921, 9.517, 3.248], [3.571, 0.726, 8.104], [9.318, 6.133, 4.511]]}}, "structure_relaxed_by_dft": {"cubic_cell_side_angstrom": 9.795, "positions_angstrom": {"C": [[8.022, 4.744, 3.495], [2.128, 4.169, 5.05], [7.439, 2.794, 5.62], [8.726, 9.413, 1.206], [0.015, 7.06, 1.475], [7.362, 8.604, 7.99], [2.742, 4.803, 1.597], [4.331, 4.596, 6.487], [7.62, 6.531, 9.34], [7.395, 2.372, 2.238], [4.79, 6.953, 2.691], [3.584, 6.575, 3.526], [0.559, 0.122, 7.184], [7.433, 7.118, 7.967], [0.168, 8.38, 9.143], [5.283, 3.558, 3.309], [4.173, 2.822, 0.909], [9.695, 2.113, 8.253], [4.242, 1.193, 8.846], [7.863, 1.993, 0.906], [0.769, 7.2, 8.566], [5.94, 2.401, 2.686], [1.214, 9.019, 6.2], [8.891, 4.555, 8.612], [0.929, 3.506, 5.572], [3.974, 4.161, 1.401], [9.442, 8.318, 0.683], [5.449, 9.516, 2.451], [8.634, 0.905, 0.513], [5.23, 0.539, 5.672], [0.457, 1.501, 7.044], [6.921, 8.904, 4.552], [5.234, 8.132, 2.028], [6.852, 6.167, 1.826], [2.714, 5.518, 2.915], [7.775, 2.3, 4.32], [6.278, 6.364, 7.352], [3.436, 3.825, 5.715], [1.34, 3.652, 9.566], [0.075, 3.524, 8.791], [1.14, 1.236, 4.735], [5.204, 4.519, 2.137], [5.793, 7.896, 0.711], [1.506, 4.369, 0.977], [2.237, 9.153, 2.388], [9.709, 3.38, 2.649], [7.978, 4.402, 7.446], [5.036, 8.594, 9.483], [0.064, 9.592, 8.442], [7.952, 5.544, 2.226], [5.568, 5.901, 2.381], [0.885, 2.061, 5.836], [4.911, 6.509, 8.077], [2.079, 8.877, 3.849], [4.754, 0.168, 0.032], [5.084, 1.974, 1.563], [4.554, 7.92, 8.402], [1.411, 9.63, 4.819], [1.908, 4.772, 3.82], [5.156, 0.609, 1.256], [3.043, 7.832, 4.271], [6.863, 9.754, 3.202], [8.35, 3.627, 6.27], [6.966, 9.564, 7.081], [3.523, 2.329, 9.526], [5.672, 4.119, 6.625], [9.096, 5.642, 1.27], [3.843, 5.79, 7.251], [6.77, 6.928, 0.602], [4.107, 9.59, 5.576], [6.666, 4.928, 7.244], [0.798, 6.825, 7.269], [6.488, 9.599, 5.77], [0.283, 4.618, 1.793], [3.803, 2.502, 5.529], [8.288, 3.234, 3.188], [6.959, 1.466, 3.375], [3.997, 8.241, 5.15], [0.544, 4.594, 3.286], [9.349, 1.01, 9.059], [1.789, 0.663, 1.794], [8.18, 9.219, 2.581], [8.582, 5.545, 9.609], [6.075, 2.848, 6.112], [9.514, 4.116, 5.491], [9.297, 5.078, 4.286], [2.38, 2.827, 8.988], [0.509, 7.672, 6.09], [5.052, 1.958, 5.817]], "H": [[4.821, 7.567, 5.348], [0.75, 0.858, 2.036], [4.014, 6.036, 4.392], [5.75, 3.99, 4.178], [8.321, 6.817, 7.386], [1.382, 1.747, 3.819], [1.105, 6.438, 9.259], [9.23, 7.849, 5.932], [3.335, 6.487, 6.578], [9.793, 7.261, 2.548], [6.144, 6.701, 6.308], [4.736, 0.045, 3.222], [3.124, 1.896, 4.962], [7.519, 9.019, 8.974], [5.116, 1.603, 8.31], [5.994, 4.194, 1.45], [2.192, 8.774, 6.628], [3.061, 5.435, 7.937], [5.032, 5.959, 9.018], [3.887, 8.446, 7.725], [0.474, 2.502, 2.391], [0.889, 7.172, 5.198], [1.855, 0.612, 0.707], [1.125, 5.812, 7.063], [7.949, 8.573, 4.71], [2.135, 2.396, 8.03], [3.272, 8.964, 2.095], [2.406, 1.503, 2.127], [6.35, 7.991, 4.317], [8.157, 8.146, 2.756], [7.137, 4.945, 4.093], [7.736, 2.763, 0.147], [1.066, 6.858, 1.249], [4.273, 3.27, 3.581], [1.722, 8.343, 1.871], [6.759, 0.709, 7.605], [3.196, 0.35, 5.665], [8.938, 9.627, 3.279], [3.601, 0.737, 8.088], [9.326, 6.142, 4.522]]}}, "run_times": ["melt and quenches on learned NEPs in LAMMPS, and an anneal on PET-MAD-S 1.6, 6 runs (129 atoms): 4,487 to 7,180 s each on 4 vCPUs (AMD EPYC, Intel Xeon).", "r²SCAN+rVV10 relaxation in VASP, 6 runs (129 atoms): 248 to 2,047 s each on 16 vCPUs (AMD EPYC, Intel Xeon).", "a step, with no result, 4 runs: 52 to 72 s each on 16 vCPUs (AMD EPYC, Intel Xeon).", "r²SCAN+rVV10 elastic constants in VASP, 6 runs (129 atoms): 552 to 1,976 s each on 16 vCPUs (AMD EPYC, Intel Xeon).", "HSE06 levels in VASP, 4 runs (129 atoms): 66 to 571 s each on 16 vCPUs (AMD EPYC, Intel Xeon).", "r²SCAN optical spectrum in VASP, 4 runs (129 atoms): 319 to 388 s each on 16 vCPUs (AMD EPYC, Intel Xeon)."]}